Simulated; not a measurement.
{"formula": "Ag2MgSnS4", "space_group": "I-4", "property": "point defect", "of": {"defect": "Mn on Sn's site"}, "method": {"name": "HSE06 supercell at one k-point, with the atoms held where r²SCAN left them after a search in PBEsol, and corrected for its size", "program": "VASP 6.6.1, with our DFT code for the band gap and the permittivities, and pydefect 0.10.1 for the correction", "known_error": "Twelve levels of V to Ni in five semiconductors, none an oxide or halide, lay 0.2 eV too near the valence band on average and up to 0.75."}, "notes": ["Where Mn has a partly filled d or f shell, its levels are less sure, since its structures and spins come from semilocal functionals, and a hybrid too can misplace such a shell.", "Only the nearest neighbours are listed, so longer bonds may be left out.", "The remaining notes are on the crystal's structure and ground state.", "r²SCAN puts Cu's and Ag's filled d levels too high, so such a compound's gap is typically 0.6 to 1.1 eV too narrow, and can close."], "values": {"host_band_gap_eV": 1.93, "stable_charges": [0, -1, -2], "transition_levels": [{"charges": "0/-1", "above_valence_band_eV": 0.66, "below_conduction_band_eV": 1.27}, {"charges": "-1/-2", "above_valence_band_eV": 1.3, "below_conduction_band_eV": 0.63}]}, "structure": {"cell": {"a": 5.84, "c": 11.214}, "sites": [["Ag", "2a", 0, 0, 0], ["Ag", "2c", 0, 0.5, 0.25], ["Mg", "2b", 0, 0, 0.5], ["Sn", "2d", 0, 0.5, 0.75], ["S", "8g", 0.2306, 0.254, 0.6254]], "relaxed_in": "r²SCAN", "starting_structure": "a calculated one from the Alexandria database"}, "ground_state": {"method": "r²SCAN", "program": "our DFT code", "energy_above_hull_meV_per_atom": 5, "magnetic_order": "none"}, "notes_on_the_results": {"notes": ["Charges from +3 to −3 were calculated, in a supercell of 48 atoms whose images lie 10.8 Å apart. There, at one mean-value k-point, away from Γ, VASP relaxed 35 defect structures with PBEsol, and then, with r²SCAN, the best at each charge that the defect held. A relaxation stops, often at its first step in the second functional, once it is predicted to gain under 4 meV more in the first or 8 meV in the second, and that gain is counted. One that runs out of steps may have up to 50 meV left. The size correction (after Kumagai and Oba) uses a static permittivity of 8.4.", "VASP then ran HSE06 on five of the defect's structures and on the perfect cell, with the atoms held. Those are the states that were stable in r²SCAN or might become so, with any other spin that lay lowest in PBEsol but that neither of the two could hold, and the hybrid hasn't tested any other charge. The valence-band top is the perfect cell's highest level, moved by r²SCAN's step from its k-point to the true top, and the gap of 1.9 eV is HSE06's by our DFT code. These values leave out spin–orbit coupling, which hardly changes the ground state's gap.", "As the Fermi level rises through the gap, the defect's charge goes from 0 to −1, then −2. (0/−1) lies 0.66 eV above the valence-band top and 1.27 eV below the conduction-band bottom. (−1/−2) lies 1.30 eV above the valence-band top and 0.63 eV below the conduction-band bottom. No positive state was found to be stable in the gap (though the crossing (+1/0) lies only 0.01 eV inside the valence band).", "Counting from the valence-band top, the study from r²SCAN's energies, in the same gap, has (+1/0) at 0.50 eV; (0/−1) at 1.09 eV; (−1/−2) at 1.69 eV.", "At a charge of 0, with three unpaired electrons and 81% of the atoms' spin on one Mn, it has 4 S at 2.27 Å, where Sn had 4 S at 2.41 Å. At a charge of −1, with four unpaired electrons and 92% of the atoms' spin on one Mn, it has 4 S at 2.30 to 2.33 Å, where Sn had 4 S at 2.41 Å. At a charge of −2, with five unpaired electrons and 97% of the atoms' spin on one Mn, it has 4 S at 2.39 Å, where Sn had 4 S at 2.41 Å.", "In HSE06 some of the charge is in a band at a charge of +3, so that state is left out."]}, "run_times": {"this_property": ["Our DFT code, r²SCAN single point (8 atoms, 4×4×4 k-mesh): 9 s on 4 vCPUs (Intel Xeon).", "Our DFT code, HSE06 single point (8 atoms, 75 k-points): 37 s on 16 vCPUs (AMD EPYC).", "Our DFT code, r²SCAN single point with band energies (8 atoms, 5×5×5 k-mesh, bands at 4 k-points): 8 s on 4 vCPUs (AMD EPYC).", "Our DFT code, r²SCAN DFPT Γ-point phonons, permittivity and Born charges with their ground state (8 atoms, 128 k-points, further k-points of its own for the field's response): 54 s on 16 vCPUs (AMD EPYC).", "pydefect, finite-size charge corrections, 40 runs: 2 to 4 s each on 4 vCPUs, summing to 1.8 min.", "Its runs, timed or not, include those on the perfect crystal, and the semilocal search for the defect's structures."]}}